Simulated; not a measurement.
{"formula": "YCoRh2C", "space_group": "P4/mmm", "property": "electric field gradients and quadrupole couplings", "method": {"name": "r²SCAN", "program": "dft", "known_error": "In our tests on 74 crystals, none a known magnet or with a U, 83 quadrupole couplings lay typically 10% from the measured ones, but small ones can be far off, and in four salts with nearly degenerate d orbitals Fe's Mössbauer splittings were mostly 1.6 to 3 times too large."}, "notes": ["The gradients are for atoms at rest. Vzz is the tensor's principal value of largest size. A coupling is the size of eQVzz/h, for the isotope's tabulated quadrupole moment Q (Stone, IAEA, INDC(NDS)-0833, 2021).", "The gradients are those of the magnetic state, whose order, uneven filling of the orbitals or slight distortion can give a site a gradient or an asymmetry that the structure's symmetry forbids. Where it makes a site's atoms differ, the largest is given. An NQR line leaves out the hyperfine field of that order, which would split it.", "The remaining notes are on the crystal's structure and ground state.", "r²SCAN puts the magnetic metals Cr, Fe and Co too low in energy beside many of their compounds, so one that has been made can seem unstable, most of all where that element is among its competing phases.", "r²SCAN can give a metal moments that are too large, or that the real one lacks, and can choose the wrong order."], "caution": "Some of these results are doubtful; see the notes after them.", "structure": {"cell": {"a": 4.179, "c": 3.885}, "sites": [["Y", "1a", 0, 0, 0], ["Co", "1c", 0.5, 0.5, 0], ["Rh", "2e", 0, 0.5, 0.5], ["C", "1d", 0.5, 0.5, 0.5]], "relaxed_in": "r²SCAN", "starting_structure": "a calculated one from the Alexandria database"}, "values": {"sites": {"Y": {"Vzz_1e21_V_per_m2": -1.7, "asymmetry": 0.0}, "Co": {"Vzz_1e21_V_per_m2": 3.67, "asymmetry": 0.0, "Vzz_axis": "along c (towards a neighbouring C)", "isotope": "59Co", "quadrupole_coupling_size_MHz": 37.3, "highest_NQR_line_MHz": 7.98}, "Rh": {"Vzz_1e21_V_per_m2": -3.16, "asymmetry": 0.75}, "C": {"Vzz_1e21_V_per_m2": -0.72, "asymmetry": 0.0}}}, "ground_state": {"method": "r²SCAN", "program": "dft", "energy_above_hull_meV_per_atom": 129, "magnetic_order": "antiferromagnetic"}, "notes_on_the_results": {"notes": ["By Löwdin's projections, Co's d orbitals hold 7.87 electrons, and dxy + dx²−y² − (dxz + dyz)/2 − dz² is +0.50, with z along the axis of Vzz. These counts move charge from anions to cations, so they compare only between sites with like neighbours, and to about 0.03 electron. A positive imbalance makes Vzz more positive, but uneven p orbitals, which aren't counted, often outweigh it.", "At Y, Rh and C, a coarser mesh of k-points may change the gradient by up to a quarter, or by 0.04 × 10²¹ V/m² where it is small."]}, "run_times": {"this_property": ["r²SCAN single point with electric field gradients, 2 runs (10 atoms, spin-polarised): 37 s (11×11×11 k-mesh) and 1.8 min (15×15×15 k-mesh) on 16 vCPUs (AMD EPYC).", "r²SCAN single point (10 atoms, 9×9×9 k-mesh, spin-polarised): 25 s on 16 vCPUs (AMD EPYC).", "Together these used 46 vCPU-minutes."]}}